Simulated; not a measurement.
{"formula": "TlH2PO4", "space_group": "P2_1/c", "property": "surface energy and band edges", "of": {"face": "(1 0 0)", "terminations": ["half a plane of H, with O at 0.77 Å beneath it as cut", "half a plane of H, with O at 0.77 Å beneath it as cut"]}, "method": {"name": "r²SCAN on a slab, with HSE06 for the band edges that are marked so", "program": "dft", "known_error": "In our tests on ten faces, ionisation energies were on average 0.4 eV off in HSE06 and 0.8 in r²SCAN, and up to 1.1 and 1.7 too low (MgO), and seven faces' affinities 0.3 and 0.4 eV off on average, and up to 0.9 and 1.2; the surface energy is untested."}, "notes": ["The cut leaves half of one plane on each side, and a face that ends in a whole plane can have very different values.", "The cut breaks 12.6 Tl–O (2.91 to 3.00 Å) and 3.2 H–O (1.20 Å) bonds per nm², for the two new faces together.", "The slab's two sides end in the same planes, but their atoms may lie differently, so its energy and stress are their means, and any pair of numbers has one for each.", "The slab is bare and stoichiometric. A learned potential (PET-OMat) chose its cut and starting positions, from which r²SCAN relaxed it, with its middle held. A reconstruction may have been missed.", "The remaining notes are on the crystal's structure and ground state.", "The gap in r²SCAN is typically 20 to 30% too narrow, by our tests.", "With spin–orbit coupling a gap in r²SCAN is usually too narrow, so it needn't be nearer the real one than the gap without."], "caution": "Some of these results are doubtful; see the notes after them.", "structure": {"cell": {"a": 6.49, "b": 4.51, "c": 14.058, "beta": 92.95}, "sites": [["Tl", "4e", 0.231, 0.0166, 0.3712], ["H", "2a", 0, 0, 0], ["H", "2b", 0.5, 0, 0], ["H", "4e", 0.2634, 0.5264, 0.1827], ["P", "4e", 0.2642, 0.5155, 0.6207], ["O", "4e", 0.1182, 0.6589, 0.5438], ["O", "4e", 0.162, 0.2275, 0.1761], ["O", "4e", 0.3341, 0.7287, 0.192], ["O", "4e", 0.4599, 0.102, 0.0755]], "relaxed_in": "r²SCAN", "starting_structure": "a calculated one from the Materials Project", "slab": {"atoms": 192, "thickness_A": 19.4, "surface_cell": {"a": 9.02, "b": 14.06, "gamma": 90.0}}}, "values": {"mean_surface_energy_J_per_m2": 0.17, "ionisation_energy_eV": [7.35, 7.23], "electron_affinity_eV": [2.63, 2.51], "ionisation_energy_hse06_eV": [7.84, 7.73], "electron_affinity_hse06_eV": [2.32, 2.2], "mean_tensile_surface_stress_averaged_over_directions_N_per_m": 0.1, "outer_atoms_move_out_from_slab_middle_A": [{"H": -0.24}, {"H": -0.54}]}, "ground_state": {"method": "r²SCAN", "program": "dft", "energy_above_hull_meV_per_atom": 6, "magnetic_order": "none"}, "notes_on_the_results": {"notes": ["Relaxing forms new H–O bonds of 1.01 Å in place of severed ones.", "It moves H atoms by up to 1.9 Å, so the values are of a face that has rearranged, and may no longer end as it was cut.", "The values leave out spin–orbit coupling, which takes the crystal's gap from 4.72 to 4.46 eV, and can move both band edges.", "Another cut of this face gives 0.25 J/m².", "The remaining notes are on the crystal's structure and ground state.", "The crystal lies 6 meV per atom above another structure of this formula, a measured one (COD 2103432) in space group P-1."]}, "run_times": {"this_property": ["The learned potential PET-OMat, first guess at the structure, which DFT may not use (32 atoms): 10 s on 4 vCPUs (AMD EPYC).", "The learned potential PET-OMat, screening and relaxations of candidate slabs, 3 runs (at most 128 atoms): from 4.6 min (1 face) to 22 min (14 faces) on 16 vCPUs (AMD EPYC), summing to 36 min.", "r²SCAN relaxation in a fixed cell, 8 runs (cell with vacuum): from 22 s (64 atoms, 12 k-points, 8 steps) to 2.8 min (192 atoms, 4 k-points, 10 steps) on 16 vCPUs, summing to 12 min.", "r²SCAN single point, 15 runs: from 8 s (32 atoms, 40 k-points) to 3.2 min (192 atoms, 6 k-points, cell with vacuum) on 16 vCPUs (Intel Xeon), summing to 14 min.", "r²SCAN single point, 2 runs (cell with vacuum): 21 s (32 atoms, 6 k-points) and 36 s (64 atoms, 3 k-points) on 4 vCPUs (Intel Xeon).", "r²SCAN single point with band energies, 4 runs (cell with vacuum): from 64 s (64 atoms, 20 k-points, bands at 22 k-points) to 5.8 min (192 atoms, 6 k-points, bands at 12 k-points) on 16 vCPUs (Intel Xeon), summing to 11 min.", "r²SCAN single point with band energies, 2 runs (32 atoms, bands at 1 k-point): 16 s (12 k-points) and 24 s (30 k-points) on 4 vCPUs (Intel Xeon).", "HSE06 single point with band energies (32 atoms, 12 k-points, bands at 3 k-points): 22 s on 16 vCPUs (Intel Xeon).", "HSE06 single point, 4 runs (cell with vacuum): from 34 s (32 atoms, 6 k-points) to 2.6 min (128 atoms, 2 k-points) on 16 vCPUs (Intel Xeon), summing to 5.7 min.", "Together these used 21 vCPU-hours.", "These runs were for 4 cuts of its faces together."]}}